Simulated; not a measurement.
{"formula": "TiMn2AlC2", "space_group": "P6_3/mmc", "property": "plasma frequency and Fermi velocity", "method": {"name": "r²SCAN", "program": "The DFT code and BoltzTraP2 26.3.1", "known_error": "In our tests on 28 metals, its plasma frequencies missed the measured ones by 13% in the median and were mostly too high, most of all in the magnets Fe and FeSn, at 1.7 and 2.6 times the measured."}, "notes": ["BoltzTraP2 interpolated the bands from 544 irreducible k-points. The sums over the Fermi surface are at 300 K, without spin–orbit coupling. The plasma frequency is Drude's, unscreened. All electrons are taken to have one mean free path λ, which isn't calculated. Correlations that make electrons heavier are left out.", "These are the figures of the magnetic order that is given, and can change much with that order.", "The remaining notes are on the crystal's structure and ground state.", "r²SCAN can give a metal moments that are too large, or that the real one lacks, and can choose the wrong order."], "values": {"plasma_frequency_eV": 2.73, "rms_fermi_velocity_1e5_m_per_s": 2.69, "resistivity_times_mean_free_path_1e-16_ohm_m2": 21.7, "lowest_plasma_frequency_eV": 0.93, "highest_plasma_frequency_eV": 3.28, "resistivity_times_mean_free_path_along_best_axis_1e-16_ohm_m2": 15.6, "resistivity_times_mean_free_path_along_worst_axis_1e-16_ohm_m2": 95.2}, "structure": {"cell": {"a": 2.93, "c": 17.662}, "sites": [["Ti", "2a", 0, 0, 0], ["Mn", "4f", "1/3", "2/3", 0.1305], ["Al", "2b", 0, 0, 0.25], ["C", "4f", "1/3", "2/3", 0.5762]], "relaxed_in": "r²SCAN", "starting_structure": "a calculated one, made by putting other elements into a structure from the Materials Project or the Crystallography Open Database and relaxing it with the learned potential PET-OMat"}, "ground_state": {"method": "r²SCAN", "program": "dft", "energy_above_hull_meV_per_atom": 7, "magnetic_order": "antiferromagnetic"}, "notes_on_the_results": {"notes": ["The plasma frequency is 3.28 eV in the ab plane and 0.93 along c, with a root mean square of 2.73. On their own k-mesh, these sums have 0.43 states per eV and atom at the Fermi level.", "The resistivity times λ is 15.6 × 10⁻¹⁶ Ω m² in the ab plane and 95.2 along c, with a harmonic mean of 21.7."]}, "run_times": {"this_property": ["r²SCAN single point with band energies, 5 runs (12 atoms, 867 k-points, spin-polarised): from 15 s (bands at 81 k-points) to 32 s (bands at 320 k-points) on 16 vCPUs (AMD EPYC), summing to 1.9 min.", "BoltzTraP2, band interpolation and Boltzmann transport, 3 runs (12 atoms, 12 bands): from 7 s (196 irreducible k-points) to 11 s (544 irreducible k-points) on 4 vCPUs (Intel Xeon), summing to 26 s.", "Together these used 32 vCPU-minutes."]}}